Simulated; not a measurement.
{"formula": "BaSr2(PO4)2", "space_group": "R-3m", "property": "lattice thermal conductivity", "of": {"temperature_K": 600}, "method": {"name": "the phonons' Boltzmann equation with three-phonon, four-phonon and isotope scattering, and wave-like tunnelling between branches, on forces from r²SCAN", "program": "The DFT code, phono3py 4.13 and FourPhonon 1.3, with our own scripts for the force constants", "known_error": "In our tests near 300 K, some in PBEsol, crystals that were too anharmonic for this method or had imaginary modes came out at 0.3 to 4 times the measured value."}, "notes": ["Ba and Sr are ordered here on sites with like surroundings, over which a real sample may mix them at random. The conductivity is the ordered model's. Scattering by disorder is left out, so the disordered alloy's may be several times lower, above all where it mixes unlike masses.", "An element's sites are numbered in the order in which the structure lists them.", "Wavevectors q are in the reciprocal axes of the conventional cell.", "The remaining notes are on the crystal's structure and ground state.", "The gap in r²SCAN is typically 20 to 30% too narrow, by our tests."], "caution": "Some of these results are doubtful; see the notes after them.", "values": {"conductivity_W_per_m_K": null}, "structure": {"cell": {"a": 5.448, "c": 20.258}, "sites": [["Ba", "3a", 0, 0, 0], ["Sr", "6c", 0, 0, 0.208], ["P", "6c", 0, 0, 0.4101], ["O", "6c", 0, 0, 0.3341], ["O", "18h", 0.1541, 0.8459, 0.5636]], "relaxed_in": "r²SCAN", "starting_structure": "a calculated one from the Materials Project"}, "ground_state": {"method": "r²SCAN", "program": "dft", "energy_above_hull_meV_per_atom": 13, "magnetic_order": "none"}, "notes_on_the_results": {"notes": ["The conductivity isn't settled, since at 600 K the calculated widths of its phonons are on average 8.2% of their frequencies, and we trust this perturbation theory only up to 8%. Without four-phonon scattering, whose calculated rates are unsure once they are so high, the mean width would be 4.5%. The fitted force constants give no imaginary phonon.", "The solution itself came to 1.12 W/(m K), as a mean over directions. That and the figures below may be far off, and count as no values. In our tests, crystals that were too anharmonic mostly came out at 0.4 to 0.9 times their measured conductivities, but CuI at 4 times. The force constants were fitted to the forces in 88 randomly displaced supercells, with Born charges found by perturbation theory with r²SCAN.", "By direction, the solution came to 1.10 W/(m K) in the plane of a and b, and 1.15 along c.", "The heat capacity is 2.75 MJ/(m³ K). In displacements as large as classical thermal motion's, the cubic forces are 20% of the harmonic ones. The strongest bonds set that figure, which says little of a loosely held atom. Over all the modes, most of which carry little heat, the phonons' widths are on average 8.2% of their frequencies, and would be 4.5% without four-phonon scattering. Four-phonon collisions make 26% of the scattering of those that carry the heat.", "Half of the heat is carried by phonons below 56 cm⁻¹, and nine tenths below 414, in a spectrum that reaches 1108 and whose widest gap runs from 611 to 928. Half is carried by free paths of over 4.1 nm, in modes that hold 0.82% of the heat capacity. Half is carried by phonons that are faster than 2.8 km/s, and half by those that live longer than 1.5 ps. These medians follow whichever modes still carry the heat, so more scattering can raise them.", "By frequency, in steps of 100 cm⁻¹ from zero, the shares of the heat are 68, 19, 3, 0, 3 and 3%, with 4% above 600. By branch, counted from the lowest at each wavevector, the first 6 carry 20, 24, 20, 2, 3 and 4%, and the other 33 together 28%.", "These are the 8 modes with the largest shares of the heat on this mesh of 729 wavevectors, each with its number of equivalent wavevectors, its frequency, speed and lifetime, and their joint share: branch 3 at q = (1/9, 0, 0), ×6, 43 cm⁻¹, 5.3 km/s, 3.9 ps, 6.5%; branch 2 at q = (1/9, 0, 0), ×6, 24 cm⁻¹, 3.2 km/s, 7.9 ps, 4.8%; branch 1 at q = (1/9, 0, 0), ×6, 23 cm⁻¹, 2.9 km/s, 7.0 ps, 3.5%; branch 3 at q = (0, 1/9, 1/3), ×6, 55 cm⁻¹, 5.5 km/s, 2.6 ps, 3.5%; branch 3 at q = (1/9, 0, 1/3), ×6, 49 cm⁻¹, 5.0 km/s, 2.8 ps, 3.2%; branch 2 at q = (1/9, 0, 1/3), ×6, 32 cm⁻¹, 3.3 km/s, 5.6 ps, 2.8%; branch 2 at q = (0, 1/9, 1/3), ×6, 30 cm⁻¹, 3.1 km/s, 5.1 ps, 2.3%; branch 1 at q = (1/9, 0, 1/3), ×6, 32 cm⁻¹, 3.2 km/s, 4.7 ps, 2.2%. The modes nearest Γ also stand for the longer waves that the mesh misses, so their shares, and those of the lowest frequencies, depend on the mesh. The four-phonon rates are sampled at random, so the lifetime and share of a mode that is scattered mostly that way can be far off.", "It would be 33% higher without four-phonon scattering, the same with one isotope of each element, and the same by relaxation times, which treat every collision as resisting the flow. Tunnelling between modes gives 40% of it, or 0.44 W/(m K), which is left out of the shares of the heat above. Our own correction for the longest sound waves, which phono3py's mesh samples poorly, gives 8% of the conductivity. In grains of 100 nm, whose walls scatter every phonon, it is 1.06 W/(m K), or 95% as much. That includes 0.44 W/(m K) of tunnelling, which was calculated again with the walls' scattering added to the modes' widths. Of the heat in those grains, tunnelling aside, half is carried below 64 cm⁻¹ and nine tenths below 426, and the lowest three branches carry 61%. With tunnelling, the conductivity within such a grain is 1.04 W/(m K) along a, 1.04 along b and 1.09 along c. Tunnelling isn't calculated again for the mean values without four-phonon scattering and with one isotope of each element, but is held at 0.44 W/(m K).", "By the fitted force constants, the lowest optical mode at Γ is 72 cm⁻¹, moving the atoms mostly perpendicular to c, with 100% of its kinetic energy on O (100% on O2); and the lowest mode of the waves that double the cell, at q = (0, 0, 3/2), is 64 cm⁻¹, moving the atoms mostly perpendicular to c, with 59% of its kinetic energy on Ba, 23% on O (16% on O2) and 10% on P. A mode can be low because its atoms are heavy, so these shares needn't show which atom is held most loosely.", "At 600 K its phonons are strongly damped. Heat then also shifts their frequencies, which is left out, and can change the value by a third or more.", "A separate calculation of its harmonic spectrum, by frozen waves, found no imaginary mode at its own wavevectors."]}, "run_times": {"this_property": ["Drawing of randomly displaced supercells: 1 s on 4 vCPUs (AMD EPYC).", "r²SCAN single point, 48 runs: from 10 s (39 atoms, 6 k-points) to 24 s (65 atoms, 4 k-points) on 4 vCPUs (AMD EPYC), summing to 14 min.", "r²SCAN single point, 44 runs: from 6 s (52 atoms, 2×2×2 k-mesh) to 13 s (65 atoms, 12 k-points) on 16 vCPUs (AMD EPYC), summing to 6.5 min.", "r²SCAN DFPT permittivity and Born charges with their ground state (13 atoms, 108 k-points, further k-points of its own for the field's response): 17 s on 4 vCPUs (Intel Xeon 6975P-C).", "phono3py and FourPhonon, phonon Boltzmann transport with three-phonon scattering and randomly sampled four-phonon processes, after a fit of force constants to given forces (13 atoms, 729 three-phonon q-points): 4.2 min on 16 vCPUs (AMD EPYC).", "Together these used 3.8 vCPU-hours."]}}